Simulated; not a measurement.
{"formula": "HoTaO4", "space_group": "C2/c", "property": "point defect", "of": {"defect": "interstitial Ta"}, "method": {"name": "DD-RSH-CAM supercell at one k-point, with the atoms held where r²SCAN left them after a search in PBEsol, and corrected for its size", "program": "VASP 6.6.1, with our DFT code for the band gap and the permittivities, and pydefect 0.10.1 for the correction"}, "notes": ["Charges from +5 to −1 were calculated, in a supercell of 60 atoms whose images lie 9.8 Å apart. There, at one mean-value k-point, away from Γ, VASP relaxed 20 defect structures with PBEsol, and then, with r²SCAN, the best at each charge that the defect held. A relaxation stops, often at its first step in the second functional, once it is predicted to gain under 4 meV more in the first or 8 meV in the second, and that gain is counted. One that runs out of steps may have up to 50 meV left. The size correction (after Kumagai and Oba) uses a static permittivity of 13 to 29 by axis.", "Each charge's spin was chosen at a k-point that splits degenerate levels, and in PBEsol unless another came close there, so a higher one may be the true one. Only its likeliest places were calculated, so a lower one may have been missed. Only the nearest neighbours are listed, so longer bonds may be left out.", "The remaining notes are on the crystal's structure and ground state.", "Ho is calculated as trivalent, with its 4f electrons held in the core, so their moment and levels are left out. Its PAW file is pslibrary's, regenerated with an added f projector that was set by agreement with VASP.", "The gap in r²SCAN is usually too narrow, but the 4f levels that are left out, above all Pr's and Tb's, can really lie inside a wide gap, and make the real one narrower still.", "The ground state's values with spin–orbit coupling are our DFT code's without it, plus the changes that VASP finds in r²SCAN, since our DFT code can't add it with our PAW files that hold 4f electrons in the core."], "caution": "Some of these results are doubtful; see the notes after them.", "values": {"host_band_gap_eV": 6.97, "stable_charges": [5, 3, 1, 0, -1], "further_charges_may_be_stable": true, "transition_levels": [{"charges": "+5/+3", "above_valence_band_eV": 3.73, "below_conduction_band_eV": 3.24}, {"charges": "+3/+1", "above_valence_band_eV": 4.42, "below_conduction_band_eV": 2.56}, {"charges": "+1/0", "above_valence_band_eV": 5.19, "below_conduction_band_eV": 1.79}, {"charges": "0/-1", "above_valence_band_eV": 5.47, "below_conduction_band_eV": 1.5}]}, "structure": {"cell": {"a": 6.963, "b": 10.901, "c": 5.048, "beta": 130.83}, "sites": [["Ho", "4e", 0, 0.1312, 0.25], ["Ta", "4e", 0, 0.6026, 0.25], ["O", "8f", 0.1587, 0.2894, 0.6604], ["O", "8f", 0.2442, 0.4687, 0.2133]], "relaxed_in": "r²SCAN", "starting_structure": "a calculated one from the Materials Project"}, "ground_state": {"method": "r²SCAN", "program": "our DFT code", "energy_above_hull_meV_per_atom": 0, "magnetic_order_without_4f_moments": "none"}, "notes_on_the_results": {"notes": ["VASP then ran DD-RSH-CAM on seven of the defect's structures and on the perfect cell, with the atoms held. Those are the states that were stable in r²SCAN or might become so, with any other spin that lay lowest in PBEsol but that neither of the two could hold, and the hybrid hasn't tested any other charge. The valence-band top is the perfect cell's highest level, moved by r²SCAN's step from its k-point to the true top, and the gap of 7.0 eV is DD-RSH-CAM's by our DFT code. These values leave out spin–orbit coupling, which narrows the ground state's gap by 0.04 eV. The 4f electrons of Ho are held in the core, so any band edge, level or trapping that they would bring is left out. DD-RSH-CAM's share of exact exchange falls from 100% at short range to 23% at long range, which is the inverse of the crystal's electronic permittivity, and is half way between at 0.3 Å. Where a band edge is made of d levels whose shell isn't full, DD-RSH-CAM's gap can be far too wide: by 1 to 3 eV in the monoxides from MnO to NiO (Liu et al., 2020, J. Phys.: Condens. Matter 32, 015502). In our tests it is 0.7 eV too wide in TiO₂, whose shell is empty, and in LiCoO₂, whose cobalt has no moment, it is 6.5 eV where HSE06 gives 4.2.", "As the Fermi level rises through the gap, the defect's charge goes from +5 to +3, then +1, then 0, then −1. (+5/+3) lies 3.73 eV above the valence-band top and 3.24 eV below the conduction-band bottom. It takes more than one electron at once, but there the charge +4 lies 0.00 eV higher, so near that a negative U isn't shown. (+3/+1) lies 4.42 eV above the valence-band top and 2.56 eV below the conduction-band bottom. It takes more than one electron at once, but there the charge +2 lies 0.02 eV higher, so near that a negative U isn't shown. (+1/0) lies 5.19 eV above the valence-band top and 1.79 eV below the conduction-band bottom. (0/−1) lies 5.47 eV above the valence-band top and 1.50 eV below the conduction-band bottom.", "Counting from the valence-band top, the study from r²SCAN's energies, in HSE06's gap of 5.7 eV, has (+5/+3) at 3.07 eV; (+3/+2) at 3.60 eV; (+2/+1) at 3.60 eV; (+1/0) at 4.35 eV; (0/−1) at 4.68 eV. That puts (+5/+3) 2.65 eV, (+3/+2) 2.12 eV, (+2/+1) 2.11 eV, (+1/0) 1.36 eV and (0/−1) 1.04 eV below HSE06's conduction-band bottom.", "At a charge of +3, it has 6 O at 1.97 to 2.25 Å. At a charge of +1, it has 6 O at 2.06 to 2.26 Å. At a charge of +5, it has 6 O at 1.85 to 2.08 Å, and one Ta atom has moved 1.1 Å away from it. At a charge of 0, with one unpaired electron and 82% of the atoms' spin on three Ta, it has 6 O at 2.10 to 2.24 Å. At a charge of −1, it has 6 O at 2.09 to 2.29 Å and 1 Ta at 2.54 Å.", "At a charge of +5, DD-RSH-CAM leaves a force of 0.9 eV/Å, net of any in the perfect cell, on an atom, so that state might gain up to some tenths of an eV by relaxing.", "Where Ta has a partly filled d or f shell, its levels are less sure, since its structures and spins come from semilocal functionals, and a hybrid too can misplace such a shell. At a charge of +5 the correction for the cell's size is 3.5 eV. It takes the charge as a point, and hasn't been tested here at so high a charge, so what rests on that state is less sure than usual.", "Another form of this crystal is 3 meV per atom lower, so this one may be unstable to a distortion that this supercell can't hold."], "on_the_method": {"known_error": "This sort of defect wasn't checked systematically, but donors' levels deeper than 0.1 eV were 0.4 eV from measured ones on average, and anion vacancies' 0.2 eV."}}, "run_times": {"this_property": ["Our DFT code, r²SCAN DFPT permittivity and Born charges with their ground state (12 atoms, 75 k-points, 144-point k-mesh for the field's response in a reduced basis, 672-point k-mesh for the sum of the electric susceptibility): 6.8 min on 4 vCPUs (Intel Xeon 6975P-C).", "Our DFT code, RPA@r²SCAN dielectric matrix at one q-point with its ground state (12 atoms, 4 k-points, 1,301 empty bands, 150 eV screening cutoff): 20 s on 16 vCPUs (Intel Xeon).", "Our DFT code, DD-RSH-CAM single point (12 atoms, 45 k-points): 17 s on 16 vCPUs (AMD EPYC).", "Our DFT code, DD-RSH-CAM's screened stand-in single point with band energies (12 atoms, 45 k-points, bands at 4 k-points): 75 s on 16 vCPUs (Intel Xeon).", "Our DFT code, r²SCAN single point (12 atoms, 75 k-points): 6 s on 4 vCPUs (AMD EPYC 9R45).", "Our DFT code, HSE06 single point with band energies (12 atoms, 45 k-points, bands at 4 k-points): 52 s on 16 vCPUs (Intel Xeon).", "Our DFT code, r²SCAN single point with band energies (12 atoms, 147 k-points, bands at 4 k-points): 11 s on 4 vCPUs (Intel Xeon 6975P-C).", "Our DFT code, r²SCAN DFPT Γ-point phonons, permittivity and Born charges with their ground state (12 atoms, 75 k-points, 144-point k-mesh for the field's response in a reduced basis, 672-point k-mesh for the sum of the electric susceptibility): 11 min on 4 vCPUs (Intel Xeon 6975P-C).", "pydefect, finite-size charge corrections, 29 runs: 2 to 4 s each on 4 vCPUs (AMD EPYC), summing to 78 s.", "Its runs, timed or not, include those on the perfect crystal, and the semilocal search for the defect's structures."]}}